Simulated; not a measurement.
{"formula": "MgHfZr2C", "space_group": "P4/mmm", "property": "electric field gradients and quadrupole couplings", "method": {"name": "r²SCAN", "program": "dft", "known_error": "In our tests on 74 crystals, 83 quadrupole couplings of various elements lay typically 10% from the measured ones, and within 25% four times in five, though small ones can be far off."}, "notes": ["The gradients are for atoms at rest. Vzz is the tensor's principal value of largest size. A coupling is the size of eQVzz/h, for the isotope's tabulated quadrupole moment Q (Stone, IAEA, INDC(NDS)-0833, 2021).", "Spin–orbit coupling is left out, which can move the gradients at and beside Hf. In our tests it moved some heavy elements' by next to nothing, and Bi's in Bi₂Se₃ by over half."], "caution": "Some of these results are doubtful; see the notes after them.", "values": {"sites": {"Mg": {"Vzz_1e21_V_per_m2": -0.1, "asymmetry": 0.0, "Vzz_axis": "along c", "isotope": "25Mg", "quadrupole_coupling_size_MHz": 0.466, "highest_NQR_line_MHz": 0.14}, "Hf": {"Vzz_1e21_V_per_m2": -56.1, "asymmetry": 0.0, "isotope": "177Hf", "quadrupole_coupling_size_MHz": 4573, "highest_NQR_line_MHz": 980}, "Zr": {"Vzz_1e21_V_per_m2": -21.5, "asymmetry": 0.05, "isotope": "91Zr", "quadrupole_coupling_size_MHz": 91.5, "highest_NQR_line_MHz": 27.4}, "C": {"Vzz_1e21_V_per_m2": -0.08, "asymmetry": 0.0}}}, "structure": {"cell": {"a": 4.599, "c": 4.518}, "sites": [["Mg", "1a", 0, 0, 0], ["Hf", "1c", 0.5, 0.5, 0], ["Zr", "2e", 0, 0.5, 0.5], ["C", "1d", 0.5, 0.5, 0.5]], "relaxed_in": "r²SCAN", "starting_structure": "a calculated one from the Alexandria database"}, "ground_state": {"method": "r²SCAN", "program": "dft", "energy_above_hull_meV_per_atom": 74, "magnetic_order": "none"}, "notes_on_the_results": {"notes": ["At Hf, Zr and C, a coarser mesh of k-points may change the gradient by up to a quarter, or by 0.04 × 10²¹ V/m² where it is small."]}, "run_times": {"this_property": ["r²SCAN single point with electric field gradients, 2 runs (5 atoms): 38 s (1,936 k-points) and 50 s (4,050 k-points) on 4 vCPUs (Intel Xeon)."]}}